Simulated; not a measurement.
{"title": "H₂O breaking the last Si–Ge back bond of (*Ge)SiH₃, on Ge(111), with one H on each top Ge atom", "sort": "cleavage of the last back bond", "process": "chemical etching, by neutral molecules or atoms in a vacuum, with no ions, light or solvent", "equation": "(*Ge)SiH₃ + H₂O(g) → *GeH + SiH₃(OH)(g)", "notation": "A star marks an atom that is bound to the rest of the solid, a dot a dangling bond, and (g) one molecule or atom in the gas.", "surface": "Ge(111), with one H on each top Ge atom. In place of one H, a further Si atom with H, H and H was bound to the surface.", "molecules": ["H₂O, water"], "series": [{"series": "A molecule breaks one of a surface atom's bonds (the proton's relay: none; the surface: Ge(111), with one H on each top Ge atom; the site: 1; the bond: to *Ge (a back bond); the atom's end groups: H₃; the atom's bonds to the solid: 1; the added atom: Si)", "what_changes": "the etchant", "here": "H₂O"}, {"series": "A molecule breaks one of a surface atom's bonds (the etchant: H₂O; the proton's relay: none; the surface: Ge(111), with one H on each top Ge atom; the site: 1; the bond: to *Ge (a back bond); the atom's bonds to the solid: 1; the added atom: Si)", "what_changes": "the atom's end groups", "here": "H₃"}], "method": {"slab": "The slab was cut from the bulk crystal, with 3 bilayers and an H-capped back. The lowest bilayer and its H are held. For this record DFT relaxed all but the 27 held atoms of the slab's 75 (Ge₅₄SiH₂₀), in a periodic cell of 12.00 by 12.00 Å at 120° (1.25 nm²) that is 27.5 Å high. The cell's sides and the held atoms' places were set beforehand, with our DFT code, another plane-wave PAW code.", "dft": "Plane-wave PAW DFT in VASP 6.6.1, with a cutoff of 500 eV, a 2×2 mesh of k-points shifted from Γ by 0.5 and 0.5 of a step, Gaussian smearing of 0.01 eV and a dipole correction. Each gas is one molecule in a box, at the same cutoff. The PAW datasets are VASP's Ge_GW, Ge_d, H_GW, O_GW_new and Si, whose projectors are applied in real space on slabs. Of an element's two, the one with the d shell as valence is for its atoms in the bonds that the search named, those that leave, those bound to N, O or F before the step, and a gas's. Structures were converged on r²SCAN+rVV10's own forces, to 0.045 eV/Å unless a doubt says otherwise, by our optimiser, in which a learned potential only chooses the next point. Each energy is then a single point from a fresh start, with its total moment held at a whole number. Where a closed shell on a slab had orbitals that polarise easily, or a narrow gap, a start with opposed moments was tried too, and a triplet if that won, if the gap was narrow or, in r²SCAN+rVV10, if one atom had filled and empty levels close together. A molecule with a small gap was tried at other total moments. Other methods began from r²SCAN+rVV10's moments, and on a slab kept an open shell's total. The lowest state is given, and that search can miss a lower one. The values in HSE06-D3(BJ), rev-vdW-DF2 and RPBE are such single points on r²SCAN+rVV10's structures, and not those methods' own minima or saddles. RPBE has no dispersion term, so can put a state that dispersion binds, as it does a large adsorbed molecule, far too high. Short launches in RPBE start each run, seed its spins, and print the charges of r²SCAN+rVV10's orbitals, which they then hold still. Their energies and forces, of which VASP can warn, aren't used. HSE06's exact exchange is on VASP's coarser grid (PRECFOCK = Fast), which by an estimate puts about 1% of such cases off by 0.02 to 0.05 eV, or over 10% of a small value.", "search": "Paths were searched with the potential PET-MAD (PET-MAD-S 1.6, learned from r²SCAN without spin), with D3(BJ) added. From 1 choice of reacting atoms it relaxed 112 poses with the bonds half made, tried to climb from 18 of them to saddles, and drove the bonds from 10 other starts, and found 15 paths, repeats included. 6 of the lowest paths were then tried in DFT. The record gives one that runs downhill from the gas if there is one, and otherwise the lowest, preferring those without side reactions. Each saddle has a negative curvature in DFT, and was followed down on both sides. A lower path, or another reaction altogether, may exist. Any barrier between the gas and the path's start wasn't searched for in DFT. Beside those counts, a second search from 40 new starts, with another learned potential, offered DFT two further paths. The path that is given came from it. The lowest product was also sought by a second search, from new starts.", "clusters": "A value “on a cluster” is the slab's in HSE06-D3(BJ), plus the named method's less HSE06-D3(BJ)'s on H14Ge4OSi, which is cut from each structure around the reacting atoms, with H on its 9 cut bonds. A gas is its own cluster. Those runs are PySCF's, all-electron and scalar-relativistic (X2C), with density fitting and no counterpoise correction. The functionals are in x2c-TZVPPall with added diffuse functions, and the VV10 and rVV10 terms are evaluated on densities that were converged without them. CCSD(T) is on restricted Hartree–Fock orbitals in x2c-TZVPPall, with a frozen core, and without the empty natural orbitals that MP2 and HSE06 hardly fill. MP2 adds those orbitals and the step to x2c-QZVPPall with diffuse functions, without extrapolating. Whatever the cluster leaves out, such as most of a molecule's binding by dispersion, stays the hybrid's. As a test of the cut, the change from r²SCAN+rVV10 to HSE06-D3(BJ) in the barrier differs by 0.02 eV between cluster and slab, or 2% of that value. In six steps of deposition, ωB97M-V's values on a cluster lay a mean 0.07 eV (6%) from its values on the whole slab in our DFT code, mostly binding more, and 0.19 eV (25%) for one adsorption.", "zero_point_terms": "They are harmonic, from the vibrations of 11 atoms at and around the reacting bonds, with all the others held. DFT's are from central differences of 0.03 Å, which soften the turning of an X–H, so that a free H₂'s or HF's reads up to about 200i cm⁻¹. "}, "known_errors": ["Where 17 saddles from the same search were set against experiments, mostly for small molecules on silicon and metals, r²SCAN+rVV10's energy from the gas was off by 0.38 eV on average (70% of their mean size), and too low in 16. Against seven measured activation energies of eliminations from silanes, halodisilanes and germanes in the gas, r²SCAN+rVV10 with zero-point terms was off by 0.18 eV on average (8%), and missed our mark on the changes between like reactions (0.28 eV off, or about 100% of their mean size). On those molecules ωB97M-V (7%) and CCSD(T) (5%) met our marks. The highest step of one atom's removal didn't predict the measured activation energies of eight whole etches of Si and SiO₂, and missed our mark. Three of those, all by halogens or their atoms, had a stage for which no path to a stable product was found, and the other five were off by 0.8 eV on average (about 80%). These checks, and any counts of repeated searches, are from calculations in our DFT code, another code. The quickest 26 of 28 steps that were searched afresh in both codes had the same sort of outcome, though in one a search found only a part of the path. Their r²SCAN+rVV10 barriers and other energies differed by a mean 0.018 eV (under 2%), and by at most 0.05 eV but for two reaction energies (0.13 and 0.28 eV), whose searches probably found different products. The other 2 weren't compared.", "In a random 44 steps with a whole barrier, a harder search from another seed moved that by a mean 0.04 eV (3%), and lowered no highest saddle by over 0.05 eV, but in two it found only a barrier 0.3 or 0.5 eV (5 or 48%) higher. Of eight with a partial or stray path, it lowered one by 1.05 eV (75% of those barriers' mean). Of 11 with no barrier, it gave a saddle in one. ", "Energies are electronic ones, extrapolated to no smearing, with no zero-point, thermal or entropy terms and no spin–orbit coupling. They hold for this slab and coverage, and the slab's size wasn't varied for this case."], "reacting_bonds": {"mechanism_searched": "The reacting Si atom gains OH, and the Ge atom from which it parts gains H.", "site_and_mechanism": "directly", "bonds_to_form": ["Si72–O76", "Ge46–H77"], "bonds_to_break": ["O76–H77", "Si72–Ge46"]}, "outcome": "One saddle was found on the path.", "values": [{"quantity": "barrier", "definition": "The energy of the saddle less that of the path's start.", "eV": {"r²SCAN+rVV10": 1.2, "CCSD(T) on a cluster": 1.37, "HSE06-D3(BJ)": 1.26, "rev-vdW-DF2": 1.08, "RPBE": 1.19, "ωB97M-V on a cluster": 1.31}, "agreement": "The slab's 3 methods with dispersion span 0.18 eV, or 15% of r²SCAN+rVV10's value.", "zero_point_term_to_add_eV": {"r²SCAN+rVV10": 0.02}}, {"quantity": "saddle's energy from the gas", "definition": "The energy of the saddle less that of the reactants apart. It's negative where the saddle lies below the gas's level.", "eV": {"r²SCAN+rVV10": 1.06, "CCSD(T) on a cluster": 1.27, "HSE06-D3(BJ)": 1.15, "rev-vdW-DF2": 0.95, "RPBE": 1.36, "ωB97M-V on a cluster": 1.18}, "agreement": "The slab's 3 methods with dispersion agree on the sign, and span 0.20 eV, or 19% of r²SCAN+rVV10's value. RPBE, without dispersion, has the same sign as r²SCAN+rVV10.", "zero_point_term_to_add_eV": {"r²SCAN+rVV10": 0.09}}, {"quantity": "reverse barrier", "definition": "The energy of the saddle less that of the path's end.", "eV": {"r²SCAN+rVV10": 1.64, "CCSD(T) on a cluster": 1.85, "HSE06-D3(BJ)": 1.58, "rev-vdW-DF2": 1.43, "RPBE": 1.65, "ωB97M-V on a cluster": 1.78}, "agreement": "The slab's 3 methods with dispersion span 0.21 eV, or 13% of r²SCAN+rVV10's value.", "zero_point_term_to_add_eV": {"r²SCAN+rVV10": 0.08}}, {"quantity": "largest rise", "definition": "Each method's own largest rise from one state to a later one, between the reactants and the products, among the states that it calculated. In r²SCAN+rVV10 it's from the path's start to the saddle.", "eV": {"r²SCAN+rVV10": 1.2, "CCSD(T) on a cluster": 1.37, "HSE06-D3(BJ)": 1.26, "rev-vdW-DF2": 1.08, "RPBE": 1.36, "ωB97M-V on a cluster": 1.31}, "agreement": "The slab's 3 methods with dispersion span 0.18 eV, or 15% of r²SCAN+rVV10's value.", "zero_point_term_to_add_eV": {"r²SCAN+rVV10": 0.02}}, {"quantity": "adsorption energy", "definition": "The energy of the path's start less that of the reactants apart. It's negative where the gas binds, before it reacts. Only places near the reacting sites were searched.", "eV": {"r²SCAN+rVV10": -0.14, "CCSD(T) on a cluster": -0.1, "HSE06-D3(BJ)": -0.11, "rev-vdW-DF2": -0.13, "RPBE": 0.16, "ωB97M-V on a cluster": -0.13}, "agreement": "The slab's 3 methods with dispersion agree on the sign, and span 0.03 eV, or 21% of r²SCAN+rVV10's value. RPBE, without dispersion, has the opposite sign to r²SCAN+rVV10.", "zero_point_term_to_add_eV": {"r²SCAN+rVV10": 0.07}}, {"quantity": "reaction energy", "definition": "The energy of the products apart less that of the reactants apart. It's negative where the step releases energy. The surface after was relaxed from this path's end, and may not be in its lowest form.", "eV": {"r²SCAN+rVV10": -0.37, "CCSD(T) on a cluster": -0.33, "HSE06-D3(BJ)": -0.15, "rev-vdW-DF2": -0.27, "RPBE": -0.44, "ωB97M-V on a cluster": -0.35}, "agreement": "The slab's 3 methods with dispersion agree on the sign, and span 0.22 eV, or 59% of r²SCAN+rVV10's value. RPBE, without dispersion, has the same sign as r²SCAN+rVV10.", "zero_point_term_to_add_eV": {"r²SCAN+rVV10": -0.01}}, {"quantity": "reaction energy before anything leaves", "definition": "The energy of the path's end less that of the reactants apart.", "eV": {"r²SCAN+rVV10": -0.58, "CCSD(T) on a cluster": -0.57, "HSE06-D3(BJ)": -0.43, "rev-vdW-DF2": -0.48, "RPBE": -0.3, "ωB97M-V on a cluster": -0.6}, "agreement": "The slab's 3 methods with dispersion agree on the sign, and span 0.15 eV, or 26% of r²SCAN+rVV10's value. RPBE, without dispersion, has the same sign as r²SCAN+rVV10.", "zero_point_term_to_add_eV": {"r²SCAN+rVV10": 0.01}}, {"quantity": "desorption energy of what leaves", "definition": "The energy of the products apart less that of the path's end. It includes the surface's relaxation afterwards, and no barrier to it was searched for.", "eV": {"r²SCAN+rVV10": 0.21, "CCSD(T) on a cluster": 0.25, "HSE06-D3(BJ)": 0.28, "rev-vdW-DF2": 0.21, "RPBE": -0.14, "ωB97M-V on a cluster": 0.26}, "agreement": "The slab's 3 methods with dispersion agree on the sign, and span 0.07 eV, or 33% of r²SCAN+rVV10's value. RPBE, without dispersion, has the opposite sign to r²SCAN+rVV10.", "zero_point_term_to_add_eV": {"r²SCAN+rVV10": -0.02}}], "rate_constants": {"about": "log₁₀ of rates in s⁻¹ over one saddle at one site, by harmonic transition-state theory. Each takes its method's energies, and r²SCAN+rVV10's quantum vibrations of the atoms that the zero-point terms cover, with those under 50 cm⁻¹ raised to that. The spread is that of the methods with dispersion. It isn't the whole error, since tunnelling, other paths, anharmonic motion and the other atoms' entropy are left out. None is given where a barrier is too low for the theory, or from a molecule that the method binds by under 3kT. They haven't been checked against measurements, and aren't rates of growth or etching.", "tables": [{"of": "From the gas over the saddle. It's for a free site and an ideal gas at 1 Torr, and holds while adsorbed molecules mostly desorb again. None is given where they would mostly fill the site.", "rates": [{"celsius": 25, "log10_per_second": {"r²SCAN+rVV10": -17.4, "CCSD(T) on a cluster": -21.1, "HSE06-D3(BJ)": -19.1, "rev-vdW-DF2": -15.6, "RPBE": -22.5, "ωB97M-V on a cluster": -19.5}, "spread_in_decades": 5.5}, {"celsius": 250, "log10_per_second": {"r²SCAN+rVV10": -9.4, "CCSD(T) on a cluster": -11.5, "HSE06-D3(BJ)": -10.4, "rev-vdW-DF2": -8.4, "RPBE": -12.3, "ωB97M-V on a cluster": -10.6}, "spread_in_decades": 3.1}, {"celsius": 600, "log10_per_second": {"r²SCAN+rVV10": -5.1, "CCSD(T) on a cluster": -6.3, "HSE06-D3(BJ)": -5.6, "rev-vdW-DF2": -4.5, "RPBE": -6.8, "ωB97M-V on a cluster": -5.8}, "spread_in_decades": 1.8}]}, {"of": "Backwards from the path's end over the saddle. The molecule can desorb instead, so this doesn't rank gases by how readily they react.", "rates": [{"celsius": 25, "log10_per_second": {"r²SCAN+rVV10": -17.8, "CCSD(T) on a cluster": -21.3, "HSE06-D3(BJ)": -16.9, "rev-vdW-DF2": -14.4, "RPBE": null, "ωB97M-V on a cluster": -20.3}, "spread_in_decades": 6.9}, {"celsius": 250, "log10_per_second": {"r²SCAN+rVV10": -5.5, "CCSD(T) on a cluster": -7.5, "HSE06-D3(BJ)": -5.0, "rev-vdW-DF2": -3.5, "RPBE": null, "ωB97M-V on a cluster": -6.9}, "spread_in_decades": 4.0}, {"celsius": 600, "log10_per_second": {"r²SCAN+rVV10": null, "CCSD(T) on a cluster": -0.2, "HSE06-D3(BJ)": 1.3, "rev-vdW-DF2": null, "RPBE": null, "ωB97M-V on a cluster": 0.2}}]}]}, "notes": ["A separate search over sites and conformers found no product of this equation alone that lies more than 0.05 eV below this path's."], "states": {"about": "All of these are r²SCAN+rVV10's, unless a key names another method. An atom's number is its place in the cell, and a bonded neighbour is any atom within about 1.3 times the sum of the covalent radii, which at a saddle can be a mere contact. Energies count from the surface before the step, with any arriving gas far away. An imaginary wavenumber is from DFT's curvature along a direction that the optimiser's model gave, so its size is roughly a lower limit. Stiff vibrations are the harmonic ones above 1300 cm⁻¹, of the atoms around the reacting bonds alone. A slab's gap and edges are those of the whole thin slab at its k-points, surface states and underside included, so they aren't the material's own. Those points omit Γ, so they can overstate even the slab's gap, and serve only to compare states. Where a molecule has no bound empty level, its LUMO is a state of its box. The dipole is the whole cell's, and is positive where its positive end is on top. Bader's charges are left out where their basins were doubtful, and on a slab with covalent bonds between like atoms, where their signs can mislead. Hirshfeld's are on another scale, and are usually several times smaller. ", "in_order": [{"state": "the surface before the step", "is": "a minimum", "lengths_Å": {"Si72–Ge46": 2.38}, "stiff_vibrations_per_cm": [2200, 2216, 2217], "bonded_neighbours_Å": {"Ge46": "Si72 2.38, Ge39 2.44, Ge40 2.44, Ge37 2.44", "Si72": "H75 1.48, H74 1.48, H73 1.48, Ge46 2.38"}, "hirshfeld_charges_e": {"Ge46": -0.01, "Si72": 0.21}, "gap_eV": {"r²SCAN+rVV10": 1.49, "HSE06-D3(BJ)": 1.82}, "band_edges_from_the_vacuum_eV": {"r²SCAN+rVV10": {"highest_filled": -4.67, "lowest_empty": -3.19}, "HSE06-D3(BJ)": {"highest_filled": -4.87, "lowest_empty": -3.05}}, "dipole_e_Å": 0.01}, {"state": "the arriving gas", "is": "a molecule of H₂O", "lengths_Å": {"O76–H77": 0.96}, "stiff_vibrations_per_cm": [1629, 3778, 3882], "bonded_neighbours_Å": {"O76": "H77 0.96, H78 0.96", "H77": "O76 0.96"}, "hirshfeld_charges_e": {"O76": -0.31, "H77": 0.15}, "homo_lumo_gap_eV": {"r²SCAN+rVV10": 7.19, "HSE06-D3(BJ)": 7.95}}, {"state": "the path's start", "is": "a minimum", "energy_eV": -0.14, "lengths_Å": {"Si72–O76": 2.94, "Ge46–H77": 4.06, "O76–H77": 0.97, "Si72–Ge46": 2.39}, "stiff_vibrations_per_cm": [1618, 2181, 2231, 2254, 3697, 3788], "bonded_neighbours_Å": {"Ge46": "Si72 2.39, Ge39 2.45, Ge40 2.45, Ge37 2.45", "Si72": "H74 1.48, H73 1.48, H75 1.49, Ge46 2.39", "O76": "H78 0.96, H77 0.97", "H77": "O76 0.97"}, "hirshfeld_charges_e": {"Ge46": 0.01, "Si72": 0.21, "O76": -0.26, "H77": 0.12}, "gap_eV": {"r²SCAN+rVV10": 1.48, "HSE06-D3(BJ)": 1.81}, "dipole_e_Å": -0.11}, {"state": "the saddle", "is": "a saddle", "energy_eV": 1.06, "lengths_Å": {"Si72–O76": 1.84, "Ge46–H77": 2.34, "O76–H77": 1.0, "Si72–Ge46": 2.96}, "angles_deg": {"H77–O76–Si72": 104, "Ge46–Si72–O76": 74, "O76–H77–Ge46": 126, "Si72–Ge46–H77": 50}, "stiff_vibrations_per_cm": [1550, 2177, 2239, 2291, 3053, 3134], "bonded_neighbours_Å": {"Ge46": "Ge37 2.46, Ge40 2.46, Ge39 2.48, Si72 2.96", "Si72": "H74 1.47, H75 1.47, H73 1.49, O76 1.84, Ge46 2.96", "O76": "H77 1.00, H78 1.00, Si72 1.84", "H77": "O76 1.00"}, "hirshfeld_charges_e": {"Ge46": -0.07, "Si72": 0.34, "O76": -0.12, "H77": 0.13}, "gap_eV": {"r²SCAN+rVV10": 1.44, "HSE06-D3(BJ)": 1.78}, "dipole_e_Å": 0.3}, {"state": "the path's end", "is": "a minimum", "energy_eV": -0.58, "lengths_Å": {"Si72–O76": 1.65, "Ge46–H77": 1.54, "O76–H77": 2.91, "Si72–Ge46": 4.34}, "stiff_vibrations_per_cm": [2063, 2203, 2211, 2253, 3807], "bonded_neighbours_Å": {"Ge46": "H77 1.54, Ge40 2.44, Ge37 2.44, Ge39 2.44", "Si72": "H74 1.48, H75 1.48, H73 1.49, O76 1.65", "O76": "H78 0.96, Si72 1.65", "H77": "Ge46 1.54"}, "hirshfeld_charges_e": {"Ge46": 0.06, "Si72": 0.37, "O76": -0.29, "H77": -0.05}, "gap_eV": {"r²SCAN+rVV10": 1.49, "HSE06-D3(BJ)": 1.82}, "dipole_e_Å": -0.1}, {"state": "the surface after the step", "is": "a minimum", "lengths_Å": {"Ge46–H77": 1.54}, "stiff_vibrations_per_cm": [2038], "bonded_neighbours_Å": {"Ge46": "H77 1.54, Ge40 2.44, Ge39 2.44, Ge37 2.44", "H77": "Ge46 1.54"}, "hirshfeld_charges_e": {"Ge46": 0.05, "H77": -0.06}, "gap_eV": {"r²SCAN+rVV10": 1.49, "HSE06-D3(BJ)": 1.82}, "band_edges_from_the_vacuum_eV": {"r²SCAN+rVV10": {"highest_filled": -4.69, "lowest_empty": -3.2}, "HSE06-D3(BJ)": {"highest_filled": -4.87, "lowest_empty": -3.05}}, "dipole_e_Å": 0.0}, {"state": "the leaving gas", "is": "a molecule of SiH₄O", "lengths_Å": {"Si72–O76": 1.65}, "stiff_vibrations_per_cm": [2203, 2207, 2257, 3857], "bonded_neighbours_Å": {"Si72": "H73 1.48, H75 1.48, H74 1.48, O76 1.65", "O76": "H78 0.96, Si72 1.65"}, "hirshfeld_charges_e": {"Si72": 0.38, "O76": -0.3}, "homo_lumo_gap_eV": {"r²SCAN+rVV10": 6.97, "HSE06-D3(BJ)": 7.55}}]}, "structures": {"about": "Positions in Å of the reacting groups and the atoms that hold them, with the vacuum along +z. The minima and saddles are r²SCAN+rVV10's. The slab is periodic in its plane, so two bonded atoms may be printed a cell apart.", "the path's start": "Ge37 2.03 8.06 14.04; Ge39 3.99 4.64 14.09; Ge40 5.98 8.08 14.10; Ge46 4.00 6.93 14.95; Si72 3.68 7.12 17.31; H73 3.51 5.79 17.94; H74 4.74 7.93 17.95; H75 2.40 7.86 17.44; O76 6.20 5.66 17.73; H77 7.06 5.99 17.45; H78 6.22 4.72 17.51", "the saddle": "Ge37 2.05 8.06 14.11; Ge39 3.97 4.73 14.07; Ge40 5.93 8.06 14.05; Ge46 4.00 6.96 15.13; Si72 3.76 6.10 17.95; H73 3.93 5.23 19.15; H74 3.73 7.50 18.38; H75 2.56 5.57 17.27; O76 5.49 5.71 17.46; H77 5.64 6.27 16.64; H78 5.68 4.77 17.18", "the path's end": "Ge37 2.00 8.08 14.06; Ge39 4.00 4.62 14.09; Ge40 6.00 8.08 14.07; Ge46 4.00 6.94 14.86; Si72 4.76 5.01 18.67; H73 5.15 3.88 19.56; H74 4.07 6.05 19.44; H75 3.84 4.47 17.64; O76 6.08 5.74 18.00; H77 3.98 6.97 16.40; H78 6.69 5.17 17.51"}, "run_times": ["relaxations with the learned potential PET-MAD and D3(BJ) (75 atoms): 42 s on 8 vCPUs (AMD EPYC).", "search for the step's paths with the learned potential PET-MAD and D3(BJ) (78 atoms): 1,868 s on 16 vCPUs (Intel Xeon).", "starts for a second search with the learned potential PET-MAD and D3(BJ) (78 atoms): 173 s on 8 vCPUs (Intel Xeon).", "searches for saddles and their ends with a learned potential, and not DFT (78 atoms): 123 s on one shared H100.", "single points on a second search's paths with the learned potential PET-MAD and D3(BJ) (78 atoms): 61 s on 4 vCPUs (AMD EPYC).", "search for the lowest product with the learned potential PET-MAD and D3(BJ) (78 atoms): 100 s on 16 vCPUs (AMD EPYC).", "first guesses at the step's saddles with the learned potential PET-MAD and D3(BJ) (78 atoms): 308 s on 16 vCPUs (AMD EPYC).", "relaxations with a learned potential, and not DFT (72 atoms): 12 s on one shared H100.", "checks of the proposed structures with the learned potential PET-MAD and D3(BJ) (78 atoms): 42 s on 8 vCPUs (AMD EPYC).", "single points of a molecule or a capped cluster in HSE06-D3(BJ), ωB97M-V, r²SCAN+rVV10, in a triple-zeta basis, in PySCF, 7 runs (3 to 20 atoms): 12 to 163 s each on 8 vCPUs (AMD EPYC).", "CCSD(T) of a molecule or a capped cluster in a triple-zeta basis, with MP2 in a quadruple-zeta one, in PySCF, 5 runs (14 to 20 atoms): 306 to 1,836 s each on 16 vCPUs (AMD EPYC, Intel Xeon).", "CCSD(T) of a molecule or a capped cluster in a triple-zeta basis, with MP2 in a quadruple-zeta one, in PySCF, 2 runs (3 to 6 atoms): 6 to 16 s each on 8 vCPUs (AMD EPYC)."]}